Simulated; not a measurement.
{"formula": "Ag2FeGeS4", "space_group": "I-4", "property": "effective masses", "method": {"name": "r²SCAN without spin–orbit coupling or phonons, as the bare bands' conductivity masses, averaged over each edge's carriers at 300 K", "program": "The DFT code and BoltzTraP2 26.3.1", "known_error": "We have no test on magnets, whose masses depend strongly on the functional."}, "notes": ["A carrier's mass is the harmonic mean over directions.", "The distance to the next band is the least at one k-point, among the states within 0.1 eV of the edge.", "The masses are averaged over magnetic domains.", "The moments are held in their order, which a real crystal may have lost at 300 K. Another order, even of nearly the same energy, can halve or double a heavy mass.", "The remaining notes are on the crystal's structure and ground state.", "r²SCAN can choose the wrong magnetic order, or give one to a crystal that really has none."], "caution": "Some of these results are doubtful; see the notes after them.", "values": {"electron_mass_mₑ": 2.1, "electron_masses_by_direction_mₑ": {"in the ab plane": 3.9, "along c": 1.1}, "electron_density_of_states_mass_mₑ": 1.7, "effective_density_of_conduction_states_at_300_K_per_cm3": 5.6e+19, "distance_to_the_next_conduction_band_of_its_spin_eV": 0.41, "hole_mass_mₑ": 2.9, "hole_masses_by_direction_mₑ": {"in the ab plane": 3.2, "along c": 2.4}, "hole_density_of_states_mass_mₑ": 4.2, "effective_density_of_valence_states_at_300_K_per_cm3": 2.2e+20, "distance_to_the_next_valence_band_of_its_spin_eV": 0.49}, "structure": {"cell": {"a": 5.688, "c": 10.59}, "sites": [["Ag", "2a", 0, 0, 0], ["Ag", "2c", 0, 0.5, 0.25], ["Fe", "2b", 0, 0, 0.5], ["Ge", "2d", 0, 0.5, 0.75], ["S", "8g", 0.2086, 0.2564, 0.6264]], "relaxed_in": "r²SCAN", "starting_structure": "a calculated one from the Open Quantum Materials Database"}, "ground_state": {"method": "r²SCAN", "program": "dft", "energy_above_hull_meV_per_atom": 0, "magnetic_order": "antiferromagnetic"}, "notes_on_the_results": {"notes": ["The gap of these bands, 0.70 eV, is well under HSE06's, 2.17, but HSE06 can overstate the gaps of such compounds, so either may be the nearer.", "The magnetic cell is twice as large as the crystal's primitive cell. That folds the bands, so the next band can be the same one, brought from another wavevector.", "The remaining notes are on the crystal's structure and ground state.", "Without a U, the gap in r²SCAN of a compound with moments on an open d shell can be several times too narrow."]}, "run_times": {"this_property": ["r²SCAN single point with band energies, 5 runs (16 atoms, 128 k-points, spin-polarised): from 62 s (bands at 98 k-points) to 2.5 min (bands at 320 k-points) on 16 vCPUs (AMD EPYC), summing to 8.7 min.", "BoltzTraP2, band interpolation and Boltzmann transport (16 atoms, 6 bands, 501 irreducible k-points): 10 s on 4 vCPUs (AMD EPYC).", "Together these used 2.3 vCPU-hours."]}}